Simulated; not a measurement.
{"formula": "Zr2Co3Al", "space_group": "P6_3/mmc", "property": "plasma frequency and Fermi velocity", "method": {"name": "r²SCAN", "program": "The DFT code and BoltzTraP2 26.3.1", "known_error": "In our tests on 28 metals, its plasma frequencies missed the measured ones by 13% in the median and were mostly too high, most of all in the magnets Fe and FeSn, at 1.7 and 2.6 times the measured."}, "notes": ["BoltzTraP2 interpolated the bands from 1462 irreducible k-points. The sums over the Fermi surface are at 300 K, without spin–orbit coupling. The plasma frequency is Drude's, unscreened. All electrons are taken to have one mean free path λ, which isn't calculated. Correlations that make electrons heavier are left out.", "These are the figures of the magnetic order that is given, and can change much with that order.", "The remaining notes are on the crystal's structure and ground state.", "r²SCAN puts the magnetic metals Cr, Fe and Co too low in energy beside many of their compounds, so one that has been made can seem unstable, most of all where that element is among its competing phases.", "r²SCAN can give a metal moments that are too large, or that the real one lacks, and can choose the wrong order."], "caution": "The crystal's structure or ground state is in some doubt; see the notes after the results.", "structure": {"cell": {"a": 5.085, "c": 7.776}, "sites": [["Zr", "4f", "1/3", "2/3", 0.0605], ["Co", "6h", 0.8293, 0.6586, 0.25], ["Al", "2a", 0, 0, 0]], "relaxed_in": "r²SCAN", "starting_structure": "a calculated one from the Open Quantum Materials Database"}, "values": {"plasma_frequency_eV": 2.89, "rms_fermi_velocity_1e5_m_per_s": 2.52, "resistivity_times_mean_free_path_1e-16_ohm_m2": 16.1, "lowest_plasma_frequency_eV": 2.85, "highest_plasma_frequency_eV": 2.98, "resistivity_times_mean_free_path_along_best_axis_1e-16_ohm_m2": 15.9, "resistivity_times_mean_free_path_along_worst_axis_1e-16_ohm_m2": 16.2, "spin_polarisation_of_current_percent": 15}, "ground_state": {"method": "r²SCAN", "program": "dft", "energy_above_hull_meV_per_atom": 117, "magnetic_order": "ferrimagnetic"}, "notes_on_the_results": {"notes": ["The plasma frequency is 2.85 eV in the ab plane and 2.98 along c, with a root mean square of 2.89.", "The resistivity times λ is 16.2 × 10⁻¹⁶ Ω m² in the ab plane and 15.9 along c, with a harmonic mean of 16.1.", "The mean plasma frequency is 2.19 eV for the majority spin and 1.89 eV for the minority spin, which add in squares. In these sums the two spins have 0.34 and 0.39 states per eV and atom, with root-mean-square velocities of 2.78 and 2.26 × 10⁵ m/s. With one relaxation time, the current's spin polarisation is 15%, in favour of the majority spin.", "The remaining notes are on the crystal's structure and ground state.", "In its magnetic order, a distortion strains the crystal by up to 2.1% and shifts atoms by up to 0.01 Å, which is averaged out in the structure that is given."]}, "run_times": {"this_property": ["r²SCAN single point with band energies, 10 runs (12 atoms, 700 k-points, spin-polarised): from 24 s (bands at 267 k-points) to 56 s (bands at 320 k-points) on 16 vCPUs (AMD EPYC), summing to 7.2 min.", "BoltzTraP2, band interpolation and Boltzmann transport, 4 runs (12 atoms, 18 bands): from 5 s (90 irreducible k-points) to 15 s (1,462 irreducible k-points) on 4 vCPUs (Intel Xeon), summing to 32 s.", "Together these used 1.9 vCPU-hours."]}}